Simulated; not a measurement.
{"material": "Ni(111) on CuAlO₂(01−12) (delafossite structure)", "family": "metal films on oxides and halides", "design": {"metal": "Ni(111)", "substrate": "CuAlO2(01-12)"}, "interface": "Ni(111) on CuAlO₂(01−12) (delafossite structure)", "metal_structure": "fcc", "model": "A clean film on a clean face, at 0 K. It is strained to a common cell with at least six of its atoms to a layer, and never to a smaller one or a multiple of that, even where the two lattices match, so it usually meets the face at many different sites. The work of adhesion is the work to part them, or twice the metal's surface energy if that is less. The contact angle follows from it by the Young–Dupré equation.", "method": "r²SCAN+rVV10 with PAW at 450 eV, in the DFT code. The learned potential PET-MAD searched for the face's reconstruction and the film's placing, and DFT relaxed the lowest that it found, with the ceramic's lower half held and the film's outer layers rigid. There is no dipole correction. Each material's crystal and surface energy, and an insulator's band edges, were calculated once beforehand, and aren't among this design's timed runs.", "check_against_measurements": {"summary": "The work of adhesion was compared with published wetting, mostly read at second hand (Harding 1970, Ogino 1973, Li 1992, Gladkikh 2015, and others). Nearly all is of liquid drops, whose works were divided by 0.78, the median ratio of the liquids' measured tensions to the calculated surface energies. On 46 pairs, changes were 0.73 J/m² off, against 0.84 for predicting none, but changes of substrate alone were no better than predicting none, and Fe, Co and Ni on silica came out about 1 J/m² too low. So the least change is supported only for a change of metal. A single contact angle, fitted to all pairs, does better, at 0.60. Pairs that reacted in the laboratory were left out, though some are allowed here, such as Ti on MgO. The angle was not scored, and the height and the barrier are unchecked. Three pairs that were found later, on Y₂O₃ and BaTiO₃, were missed by 0.4 to 0.6 J/m², and leave those figures nearly as they are. Only 16 of the listed crystals were compared, so the rest are unchecked, as are films of Sb, Bi and compounds.", "properties": {"work of adhesion": {"bar": "missed, with an error in a change of 0.73 J/m² where at most 0.45 was allowed, and 73% of signs right where 80% were needed", "least_change_taken_as_resolved": "0.8 J/m²"}}, "failed": {"a work of adhesion's change between two substrates": "an error in a change of 0.68 J/m², against a bar of 0.45 and 0.60 for predicting no change"}}, "warnings": ["The pair was screened for reactions by a potential with no spin, which can miss this metal's."], "work_of_adhesion_J_per_m2": 1.47, "work_to_part_J_per_m2": 1.47, "work_to_part_before_sides_relax_J_per_m2": 1.86, "work_to_part_by_PET_MAD_J_per_m2": 1.18, "given_back_as_sides_relax_J_per_m2": {"film": 0.07, "ceramic": 0.31}, "contact_angle_degrees": 114, "metal_surface_energy_J_per_m2": 2.47, "ceramic_surface_energy_mean_of_both_faces_J_per_m2": 1.3, "first_layer_above_highest_ceramic_atom_angstrom": 2.0, "first_layer_to_nearest_ceramic_atom": {"Ni–O": {"least_angstrom": 1.99, "mean_angstrom": 2.68, "film_atoms": 10, "film_atoms_near_the_least": 3, "near_means_within_angstrom": 0.35}, "Ni–Al": {"least_angstrom": 2.66, "mean_angstrom": 3.15, "film_atoms": 10, "film_atoms_near_the_least": 5, "near_means_within_angstrom": 0.35}, "Ni–Cu": {"least_angstrom": 2.53, "mean_angstrom": 2.93, "film_atoms": 10, "film_atoms_near_the_least": 6, "near_means_within_angstrom": 0.35}}, "in_the_top_angstrom_of_a_cell_of_the_bare_face": "2 O, 1 Cu and 1 Al", "area_angstrom2": 50.0, "film_principal_strains": [0.0056, -0.0453], "angle_as_laid_between_film_shortest_in_plane_bond_and_face_shortest_repeat_degrees": 14.5, "k_mesh": [4, 3, 1], "electron_barrier_with_HSE06_edges_eV": 1.86, "ceramic_HSE06_gap_on_its_mesh_eV": 3.52, "barrier_range_over_the_middle_atoms_eV": 0.28, "barrier_definition": "The bulk's HSE06 conduction edge, lined up on the electrostatic potential at the slab's middle atoms, less the slab's r²SCAN+rVV10 Fermi level. The range is the span of those atoms' line-ups. That span is between single sites of a thin, relaxed slab, and isn't the mean's error. In 173 test designs the innermost atoms alone moved the mean by at most about 0.25 eV.", "bulk_HSE06_and_r2SCAN_edges_seconds_on_16_CPUs": 15, "crystals": ["CuAlO₂ is indexed in R-3m, with a = 2.836 Å, c = 16.919 Å, as DFT relaxed it. It started from the Materials Project's entry mp-3748, which PET-MAD relaxed first."], "structure_relaxed_by_PET_MAD": {"cell_angstrom": [[2.836, 5.872, 0.0], [-5.671, 5.872, 0.0], [0.0, 0.0, 27.116]], "elements": ["O", "O", "O", "Al", "Al", "Al", "Cu", "Cu", "Cu", "O", "O", "O", "O", "O", "O", "Al", "Al", "Al", "Cu", "Cu", "Cu", "O", "O", "O", "O", "O", "O", "Cu", "Cu", "Cu", "Al", "Al", "Al", "O", "O", "O", "O", "O", "O", "Al", "Al", "Al", "Cu", "Cu", "Cu", "O", "O", "O", "Ni", "Ni", "Ni", "Ni", "Ni", "Ni", "Ni", "Ni", "Ni", "Ni", "Ni", "Ni", "Ni", "Ni", "Ni", "Ni", "Ni", "Ni", "Ni", "Ni", "Ni", "Ni", "Ni", "Ni", "Ni", "Ni", "Ni", "Ni", "Ni", "Ni", "Ni", "Ni", "Ni", "Ni", "Ni", "Ni", "Ni", "Ni", "Ni", "Ni"], "positions_angstrom": [[-2.836, 9.011, 5.5], [-0.001, 3.139, 5.5], [-2.836, 3.139, 5.5], [-1.418, 9.975, 6.074], [1.417, 4.103, 6.074], [-1.418, 4.103, 6.074], [-2.836, 7.232, 6.016], [-0.0, 1.36, 6.016], [-0.0, 7.232, 6.016], [-2.836, 11.276, 6.424], [-0.0, 5.404, 6.424], [-2.836, 5.404, 6.424], [-1.418, 9.716, 7.895], [1.418, 3.844, 7.895], [-1.418, 3.844, 7.895], [-2.836, 10.89, 8.34], [-0.0, 5.018, 8.34], [-2.836, 5.018, 8.34], [-1.418, 7.926, 8.383], [-4.253, 7.926, 8.383], [-1.418, 2.053, 8.383], [-1.418, 6.143, 8.871], [-4.253, 6.143, 8.871], [1.418, 6.143, 8.871], [-2.834, 10.422, 10.221], [0.0, 4.543, 10.218], [-2.839, 4.542, 10.221], [-2.833, 8.634, 10.711], [0.008, 2.761, 10.718], [-0.006, 8.63, 10.711], [-4.255, 5.691, 10.733], [1.42, 5.689, 10.729], [-1.42, 5.677, 10.728], [-2.834, 6.848, 11.226], [-0.001, 0.986, 11.251], [-0.003, 6.847, 11.225], [-4.252, 5.276, 12.616], [1.419, 5.265, 12.594], [-1.421, 5.251, 12.607], [-2.832, 6.447, 13.088], [-0.004, 0.574, 13.119], [-0.013, 6.423, 13.074], [-1.346, 9.396, 13.269], [1.411, 3.534, 13.262], [-1.408, 3.532, 13.433], [-1.418, 7.556, 13.532], [-4.231, 7.576, 13.572], [-1.454, 1.63, 13.627], [-2.113, 9.835, 15.597], [-2.642, 12.124, 15.716], [-4.855, 12.808, 15.506], [-1.003, 13.883, 15.478], [-3.209, 14.586, 15.679], [0.168, 9.284, 15.631], [-1.525, 16.312, 15.586], [-3.782, 16.882, 15.548], [-0.388, 11.544, 15.622], [1.321, 13.349, 15.476], [-1.142, 8.77, 17.594], [-1.697, 11.11, 17.65], [-3.976, 11.716, 17.623], [0.013, 12.898, 17.566], [-2.258, 13.484, 17.634], [-4.538, 14.07, 17.624], [-0.579, 15.217, 17.563], [-2.832, 15.851, 17.622], [0.58, 10.553, 17.626], [-3.387, 18.197, 17.537], [-0.18, 7.746, 19.615], [-0.747, 10.095, 19.615], [-3.015, 10.682, 19.615], [0.955, 11.857, 19.615], [-1.314, 12.444, 19.615], [-3.582, 13.031, 19.615], [0.388, 14.206, 19.615], [-1.881, 14.793, 19.615], [-4.149, 15.38, 19.615], [-2.448, 17.142, 19.615], [-2.07, 9.704, 21.616], [-2.637, 12.052, 21.616], [-4.906, 12.64, 21.616], [-0.936, 13.814, 21.616], [-3.204, 14.401, 21.616], [0.198, 9.116, 21.616], [-1.503, 16.163, 21.616], [-3.771, 16.75, 21.616], [-0.369, 11.465, 21.616], [1.333, 13.227, 21.616]]}, "structure_relaxed_by_DFT": {"cell_angstrom": [[2.836, 5.872, 0.0], [-5.671, 5.872, 0.0], [0.0, 0.0, 27.116]], "elements": ["O", "O", "O", "Al", "Al", "Al", "Cu", "Cu", "Cu", "O", "O", "O", "O", "O", "O", "Al", "Al", "Al", "Cu", "Cu", "Cu", "O", "O", "O", "O", "O", "O", "Cu", "Cu", "Cu", "Al", "Al", "Al", "O", "O", "O", "O", "O", "O", "Al", "Al", "Al", "Cu", "Cu", "Cu", "O", "O", "O", "Ni", "Ni", "Ni", "Ni", "Ni", "Ni", "Ni", "Ni", "Ni", "Ni", "Ni", "Ni", "Ni", "Ni", "Ni", "Ni", "Ni", "Ni", "Ni", "Ni", "Ni", "Ni", "Ni", "Ni", "Ni", "Ni", "Ni", "Ni", "Ni", "Ni", "Ni", "Ni", "Ni", "Ni", "Ni", "Ni", "Ni", "Ni", "Ni", "Ni"], "positions_angstrom": [[-2.836, 9.011, 5.5], [-0.001, 3.139, 5.5], [-2.836, 3.139, 5.5], [-1.418, 9.975, 6.074], [1.417, 4.103, 6.074], [-1.418, 4.103, 6.074], [-2.836, 7.232, 6.016], [-0.0, 1.36, 6.016], [-0.0, 7.232, 6.016], [-2.836, 11.276, 6.424], [-0.0, 5.404, 6.424], [-2.836, 5.404, 6.424], [-1.418, 9.716, 7.895], [1.418, 3.844, 7.895], [-1.418, 3.844, 7.895], [-2.836, 10.89, 8.34], [-0.0, 5.018, 8.34], [-2.836, 5.018, 8.34], [-1.418, 7.926, 8.383], [-4.253, 7.926, 8.383], [-1.418, 2.053, 8.383], [-1.418, 6.143, 8.871], [-4.253, 6.143, 8.871], [1.418, 6.143, 8.871], [-2.834, 10.416, 10.212], [0.0, 4.537, 10.208], [-2.84, 4.537, 10.21], [-2.835, 8.629, 10.706], [0.005, 2.756, 10.713], [-0.008, 8.625, 10.7], [-4.256, 5.683, 10.726], [1.42, 5.68, 10.721], [-1.421, 5.668, 10.719], [-2.834, 6.842, 11.207], [-0.004, 0.978, 11.231], [-0.004, 6.841, 11.202], [-4.252, 5.266, 12.598], [1.415, 5.258, 12.581], [-1.421, 5.244, 12.59], [-2.834, 6.449, 13.05], [-0.002, 0.575, 13.08], [-0.015, 6.43, 13.029], [-1.364, 9.375, 13.23], [1.411, 3.512, 13.215], [-1.426, 3.512, 13.386], [-1.417, 7.536, 13.505], [-4.234, 7.558, 13.542], [-1.452, 1.62, 13.593], [-2.1, 9.826, 15.612], [-2.634, 12.12, 15.727], [-4.853, 12.789, 15.52], [-0.988, 13.884, 15.484], [-3.21, 14.561, 15.666], [0.174, 9.27, 15.632], [-1.517, 16.289, 15.594], [-3.781, 16.865, 15.568], [-0.382, 11.546, 15.647], [1.33, 13.341, 15.488], [-1.137, 8.777, 17.599], [-1.69, 11.12, 17.668], [-3.97, 11.718, 17.629], [0.008, 12.9, 17.572], [-2.263, 13.49, 17.636], [-4.542, 14.072, 17.628], [-0.57, 15.227, 17.578], [-2.828, 15.844, 17.625], [0.581, 10.551, 17.641], [-3.39, 18.19, 17.549], [-0.179, 7.759, 19.638], [-0.746, 10.108, 19.638], [-3.014, 10.695, 19.638], [0.956, 11.869, 19.638], [-1.313, 12.457, 19.638], [-3.581, 13.044, 19.638], [0.388, 14.218, 19.638], [-1.88, 14.806, 19.638], [-4.148, 15.393, 19.638], [-2.447, 17.154, 19.638], [-2.069, 9.716, 21.639], [-2.636, 12.065, 21.639], [-4.904, 12.652, 21.639], [-0.935, 13.827, 21.639], [-3.203, 14.414, 21.639], [0.2, 9.129, 21.639], [-1.502, 16.176, 21.639], [-3.77, 16.763, 21.639], [-0.368, 11.478, 21.639], [1.334, 13.24, 21.639]]}, "run_times": ["search of a film's placings with PET-MAD (88 atoms): 55 s on 16 vCPUs (AMD EPYC).", "r²SCAN+rVV10 relaxation of a slab, 5 runs (40 to 88 atoms): 86 to 711 s each on 16 vCPUs (Intel Xeon).", "r²SCAN+rVV10 levels of a slab (88 atoms): 185 s on 16 vCPUs (AMD EPYC)."]}